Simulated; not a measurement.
{"formula": "LaRuSn", "space_group": "Pnma", "property": "Mössbauer parameters", "of": {"nucleus": "119Sn"}, "method": {"name": "r²SCAN", "program": "dft", "known_error": "In our tests its isomer shifts missed 27 measured ones by 0.12 mm/s on average, and its splittings were typically a quarter off, and too large for tin(II)."}, "notes": ["The parameters are for atoms at rest. Velocities are for the γ ray of 23.87 keV. The splitting has the sign of eQVzz, for the excited level's tabulated quadrupole moment Q of −132 mb (Stone, IAEA, INDC(NDS)-0833, 2021).", "The isomer shift is against CaSnO₃ or SnO₂, from the density at the nucleus by a straight line that is fitted to the measured shifts of 27 sites. How well it ranks similar crystals hasn't been tested.", "Spin–orbit coupling is left out, which can move the gradients at and beside Sn. In our tests it moved some heavy elements' by next to nothing, and Bi's in Bi₂Se₃ by over half.", "Where the asymmetry is near 1, the signs and Vzz's axis say little."], "values": {"sites": {"Sn": {"isomer_shift_mm_per_s": 1.77, "quadrupole_splitting_mm_per_s": -0.93, "Vzz_1e21_V_per_m2": 9.87, "asymmetry": 0.92, "Vzz_axis": "at 59° to its shortest bond (to Ru)"}}}, "structure": {"cell": {"a": 7.783, "b": 4.951, "c": 7.265}, "sites": [["La", "4c", 0.0392, 0.25, 0.1877], ["Ru", "4c", 0.3513, 0.25, 0.9481], ["Sn", "4c", 0.1902, 0.25, 0.6181]], "relaxed_in": "r²SCAN", "starting_structure": "a guess, made by putting other elements into another crystal's structure, and relaxing or resizing it with learned potentials"}, "ground_state": {"method": "r²SCAN", "program": "dft", "energy_above_hull_meV_per_atom": 42, "magnetic_order": "none"}, "notes_on_the_results": {"notes": ["By Löwdin's projections, Sn's valence shell holds 1.32 s and 2.74 p electrons, of which the p orbital along the axis of Vzz holds 0.89 electrons, and the two across it 0.93 each on average. These counts move charge from anions to cations, so they compare only between sites with like neighbours, and to about 0.03 electron. In our tests an imbalance of under 0.2 electron followed the gradient poorly. In a few test crystals an s electron was worth about +3.6 mm/s of shift, and a p electron −0.4.", "The remaining notes are on the crystal's structure and ground state.", "The crystal lies 42 meV per atom above another structure of this formula, one built by analogy with a form of CeRuSn, in space group C2/m."]}, "run_times": {"this_property": ["r²SCAN single point with electric field gradients, 2 runs (12 atoms): 13 s (320 k-points) and 20 s (648 k-points) on 16 vCPUs (AMD EPYC).", "r²SCAN single point (12 atoms, 320 k-points): 18 s on 16 vCPUs (AMD EPYC).", "Together these used 14 vCPU-minutes."]}}